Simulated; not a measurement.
{"formula": "Ti6O7", "space_group": "P-1", "property": "electric field gradients and quadrupole couplings", "method": {"name": "r²SCAN+U (U = 1.4 eV on Ti)", "program": "dft", "known_error": "In our tests on 74 crystals, none a known magnet or with a U, 83 quadrupole couplings lay typically 10% from the measured ones, but small ones can be far off, and in four salts with nearly degenerate d orbitals Fe's Mössbauer splittings were mostly 1.6 to 3 times too large."}, "notes": ["The gradients are for atoms at rest. Vzz is the tensor's principal value of largest size. A coupling is the size of eQVzz/h, for the isotope's tabulated quadrupole moment Q (Stone, IAEA, INDC(NDS)-0833, 2021). A site's number counts its element's sites in the structure's order.", "The gradients are those of the magnetic state, whose order, uneven filling of the orbitals or slight distortion can give a site a gradient or an asymmetry that the structure's symmetry forbids. Where it makes a site's atoms differ, the largest is given. An NQR line leaves out the hyperfine field of that order, which would split it.", "The remaining notes are on the crystal's structure and ground state.", "r²SCAN+U can choose the wrong magnetic order, or give one to a crystal that really has none.", "A U can give moments to a compound with one d electron that really has none, as it does the metal SrVO₃, and VO₂, whose ions really pair.", "With a U, an order of the d orbitals can distort a crystal far more than it really does."], "caution": "The crystal's structure or ground state is in some doubt; see the notes after the results.", "structure": {"cell": {"a": 5.013, "b": 5.815, "c": 5.838, "alpha": 61.48, "beta": 75.11, "gamma": 75.13}, "sites": [["Ti", "2i", 0.2126, 0.6253, 0.622], ["Ti", "2i", 0.2421, 0.128, 0.6383], ["Ti", "2i", 0.2531, 0.6331, 0.1156], ["O", "1a", 0, 0, 0], ["O", "1b", 0, 0, 0.5], ["O", "1c", 0, 0.5, 0], ["O", "2i", 0.4939, 0.7501, 0.7364], ["O", "2i", 0.4968, 0.7196, 0.2733]], "relaxed_in": "r²SCAN+U (U = 1.4 eV on Ti)", "starting_structure": "a calculated one from the Open Quantum Materials Database"}, "values": {"sites": {"Ti1": {"Vzz_1e21_V_per_m2": -2.91, "asymmetry": 0.35, "Vzz_axis": "towards a neighbouring O", "isotope": "49Ti", "quadrupole_coupling_size_MHz": 17.4, "highest_NQR_line_MHz": 3.67}, "Ti2": {"Vzz_1e21_V_per_m2": 4.58, "asymmetry": 0.18, "Vzz_axis": "towards a neighbouring O", "isotope": "49Ti", "quadrupole_coupling_size_MHz": 27.4, "highest_NQR_line_MHz": 5.85}, "Ti3": {"Vzz_1e21_V_per_m2": -3.15, "asymmetry": 0.58, "Vzz_axis": "towards a neighbouring O", "isotope": "49Ti", "quadrupole_coupling_size_MHz": 18.8, "highest_NQR_line_MHz": 3.89}, "O1": {"Vzz_1e21_V_per_m2": -4.44, "asymmetry": 0.37, "isotope": "17O", "quadrupole_coupling_size_MHz": 2.75, "highest_NQR_line_MHz": 0.805}, "O2": {"Vzz_1e21_V_per_m2": -3.05, "asymmetry": 0.28, "isotope": "17O", "quadrupole_coupling_size_MHz": 1.89, "highest_NQR_line_MHz": 0.559}, "O3": {"Vzz_1e21_V_per_m2": -3.65, "asymmetry": 0.37, "isotope": "17O", "quadrupole_coupling_size_MHz": 2.26, "highest_NQR_line_MHz": 0.661}, "O4": {"Vzz_1e21_V_per_m2": -2.23, "asymmetry": 0.08, "isotope": "17O", "quadrupole_coupling_size_MHz": 1.38, "highest_NQR_line_MHz": 0.413}, "O5": {"Vzz_1e21_V_per_m2": -1.28, "asymmetry": 0.52, "isotope": "17O", "quadrupole_coupling_size_MHz": 0.791, "highest_NQR_line_MHz": 0.226}}}, "ground_state": {"method": "r²SCAN+U", "program": "dft", "energy_above_hull_meV_per_atom": 48, "magnetic_order": "antiferromagnetic"}, "notes_on_the_results": {"notes": ["At O1, O2, O3, O4 and O5, a coarser mesh of k-points may change the gradient by up to a quarter, or by 0.04 × 10²¹ V/m² where it is small.", "The remaining notes are on the crystal's structure and ground state.", "The crystal's relaxation began in space group C2/m with 13 atoms in the primitive cell, and didn't keep that symmetry.", "The lowest calculated mixture of competing phases rests on the fitted energy of Ti, with which that metal's compounds are usually off by 0.1 eV for each of its atoms, and seldom by over 0.3. Alloys and other metal-rich compounds of Ti are left out in r²SCAN+U, and one of them might lower the mixture.", "The electrons with a U may settle in several states, and this is the lowest that a search found in this cell.", "The crystal comes out as a metal with its U, which suits insulators: a U favours moments, and an order of charges or orbitals that would open a gap can be missed."]}, "run_times": {"this_property": ["r²SCAN+U single point with electric field gradients, 2 runs (26 atoms, spin-polarised): 2.3 min (196 k-points) and 4.2 min (360 k-points) on 16 vCPUs (AMD EPYC)."]}}